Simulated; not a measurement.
{"formula": "Ba2TaVO6", "space_group": "I4/mmm", "property": "altermagnetism and spin splitting", "method": {"name": "r²SCAN+U (U = 1 eV on V)", "program": "dft", "known_error": "Its classing of a given order agreed with a second analysis for all 137 antiferromagnets in our tests, so it is as sure as the calculated order and structure."}, "notes": ["The values leave out spin–orbit coupling.", "The remaining notes are on the crystal's structure and ground state.", "In our tests on oxides, the gap in r²SCAN with a U missed measured ones by 0.5 eV on average, and was about as often too wide as too narrow.", "r²SCAN+U can choose the wrong magnetic order, or give one to a crystal that really has none.", "With a U, an order of the d orbitals can distort a crystal far more than it really does."], "caution": "The crystal's structure or ground state is in some doubt; see the notes after the results.", "values": {"is_altermagnet": false, "largest_spin_moment_within_a_sphere_μB": 1.51}, "structure": {"cell": {"a": 5.687, "c": 8.227}, "sites": [["Ba", "4d", 0, 0.5, 0.25], ["Ta", "2a", 0, 0, 0], ["V", "2b", 0, 0, 0.5], ["O", "4e", 0, 0, 0.2422], ["O", "8h", 0.2492, 0.2492, 0]], "relaxed_in": "r²SCAN+U (U = 1 eV on V)", "starting_structure": "a calculated one from the Alexandria database"}, "ground_state": {"method": "r²SCAN+U", "program": "dft", "energy_above_hull_meV_per_atom": 0, "magnetic_order": "antiferromagnetic"}, "notes_on_the_results": {"notes": ["In the calculated order, spins are parallel out to 5.69 Å, and opposed in all of the V–V pairs at 5.75 Å and in none at 8.04 Å. The real crystal's pattern can be another.", "It isn't an altermagnet, since a translation takes one spin's atoms to the other's, which makes the two spins' bands the same at every k-point. None of the orders that were searched is one.", "The remaining notes are on the crystal's structure and ground state.", "The crystal's relaxation began in space group Fm-3m with 10 atoms in the primitive cell, and didn't keep that symmetry.", "The lowest calculated mixture of competing phases rests on the fitted energy of V, with which that metal's compounds are usually off by 0.1 eV for each of its atoms, and seldom by over 0.3. Alloys and other metal-rich compounds of V are left out in r²SCAN+U, and one of them might lower the mixture.", "Against the structure on which the magnetic orders were first compared, the lowest one's relaxation strains the crystal by up to 1.6%."]}}